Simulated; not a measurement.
{"formula": "C34H28O16", "space_group": "P-1", "property": "electric field gradients and quadrupole couplings", "method": {"name": "r²SCAN+rVV10", "program": "dft", "known_error": "In our tests on 74 crystals, 83 quadrupole couplings of various elements lay typically 10% from the measured ones, and within 25% four times in five, though small ones can be far off."}, "notes": ["The gradients are for atoms at rest. Vzz is the tensor's principal value of largest size. A coupling is the size of eQVzz/h, for the isotope's tabulated quadrupole moment Q (Stone, IAEA, INDC(NDS)-0833, 2021). A site's number counts its element's sites in the structure's order.", "Our tests had no ²H. Where water or a CH₃, NH₃ or NH₄ group turns, a measured coupling is an average, and can be far smaller."], "caution": "Some of these results are doubtful; see the notes after them.", "structure": {"cell": {"a": 5.693, "b": 11.862, "c": 11.99, "alpha": 115.08, "beta": 96.82, "gamma": 96.09}, "sites": [["C", "2i", 0.0136, 0.0182, 0.2919], ["C", "2i", 0.0165, 0.7007, 0.7832], ["C", "2i", 0.0514, 0.1087, 0.2361], ["C", "2i", 0.0552, 0.7857, 0.7282], ["C", "2i", 0.1334, 0.2785, 0.1312], ["C", "2i", 0.1518, 0.5931, 0.7522], ["C", "2i", 0.1767, 0.3667, 0.0736], ["C", "2i", 0.2043, 0.0823, 0.1451], ["C", "2i", 0.2235, 0.7619, 0.6375], ["C", "2i", 0.2527, 0.1715, 0.0943], ["C", "2i", 0.2694, 0.12, 0.678], ["C", "2i", 0.2897, 0.4362, 0.591], ["C", "2i", 0.3045, 0.5792, 0.116], ["C", "2i", 0.2996, 0.7765, 0.4555], ["C", "2i", 0.3091, 0.9747, 0.1056], ["C", "2i", 0.4164, 0.1521, 0.0137], ["C", "2i", 0.471, 0.954, 0.0226], ["H", "2i", 0.1914, 0.2042, 0.725], ["H", "2i", 0.2005, 0.0748, 0.5775], ["H", "2i", 0.2309, 0.5454, 0.0174], ["H", "2i", 0.2673, 0.3644, 0.6249], ["H", "2i", 0.2359, 0.6637, 0.1718], ["H", "2i", 0.2557, 0.3928, 0.4895], ["H", "2i", 0.2243, 0.821, 0.4], ["H", "2i", 0.2713, 0.906, 0.1413], ["H", "2i", 0.3031, 0.6771, 0.397], ["H", "2i", 0.4696, 0.4925, 0.6289], ["H", "2i", 0.4641, 0.1426, 0.6964], ["H", "2i", 0.4584, 0.2193, 0.9771], ["H", "2i", 0.4792, 0.8267, 0.5067], ["H", "2i", 0.5001, 0.5959, 0.1307], ["O", "2i", 0.1159, 0.5187, 0.6296], ["O", "2i", 0.1398, 0.786, 0.5424], ["O", "2i", 0.1753, 0.9929, 0.3481], ["O", "2i", 0.1674, 0.3312, 0.962], ["O", "2i", 0.216, 0.0333, 0.7305], ["O", "2i", 0.2304, 0.4869, 0.1594], ["O", "2i", 0.2811, 0.5777, 0.8305], ["O", "2i", 0.4119, 0.7258, 0.6486]], "relaxed_in": "r²SCAN+rVV10", "starting_structure": "a measured one from the Crystallography Open Database"}, "values": {"sites": {"C1": {"Vzz_1e21_V_per_m2": 3.29, "asymmetry": 0.91}, "C2": {"Vzz_1e21_V_per_m2": 1.93, "asymmetry": 0.55}, "C3": {"Vzz_1e21_V_per_m2": 2.32, "asymmetry": 0.52}, "C4": {"Vzz_1e21_V_per_m2": 1.72, "asymmetry": 0.55}, "C5": {"Vzz_1e21_V_per_m2": 2.25, "asymmetry": 0.5}, "C6": {"Vzz_1e21_V_per_m2": 3.2, "asymmetry": 0.91}, "C7": {"Vzz_1e21_V_per_m2": 3.17, "asymmetry": 0.97}, "C8": {"Vzz_1e21_V_per_m2": 2.48, "asymmetry": 0.42}, "C9": {"Vzz_1e21_V_per_m2": -3.1, "asymmetry": 0.95}, "C10": {"Vzz_1e21_V_per_m2": 2.46, "asymmetry": 0.43}, "C11": {"Vzz_1e21_V_per_m2": 5.04, "asymmetry": 0.03}, "C12": {"Vzz_1e21_V_per_m2": 5.07, "asymmetry": 0.1}, "C13": {"Vzz_1e21_V_per_m2": 5.27, "asymmetry": 0.1}, "C14": {"Vzz_1e21_V_per_m2": 5.11, "asymmetry": 0.07}, "C15": {"Vzz_1e21_V_per_m2": 2.8, "asymmetry": 0.07}, "C16": {"Vzz_1e21_V_per_m2": 3.1, "asymmetry": 0.08}, "C17": {"Vzz_1e21_V_per_m2": 3.01, "asymmetry": 0.14}, "H1": {"Vzz_1e21_V_per_m2": 2.72, "asymmetry": 0.09, "isotope": "2H", "quadrupole_coupling_size_MHz": 0.188, "highest_NQR_line_MHz": 0.145}, "H2": {"Vzz_1e21_V_per_m2": 2.67, "asymmetry": 0.1, "isotope": "2H", "quadrupole_coupling_size_MHz": 0.185, "highest_NQR_line_MHz": 0.143}, "H3": {"Vzz_1e21_V_per_m2": 2.72, "asymmetry": 0.08, "isotope": "2H", "quadrupole_coupling_size_MHz": 0.188, "highest_NQR_line_MHz": 0.145}, "H4": {"Vzz_1e21_V_per_m2": 2.79, "asymmetry": 0.1, "isotope": "2H", "quadrupole_coupling_size_MHz": 0.193, "highest_NQR_line_MHz": 0.15}, "H5": {"Vzz_1e21_V_per_m2": 2.82, "asymmetry": 0.1, "isotope": "2H", "quadrupole_coupling_size_MHz": 0.195, "highest_NQR_line_MHz": 0.151}, "H6": {"Vzz_1e21_V_per_m2": 2.81, "asymmetry": 0.07, "isotope": "2H", "quadrupole_coupling_size_MHz": 0.194, "highest_NQR_line_MHz": 0.149}, "H7": {"Vzz_1e21_V_per_m2": 2.7, "asymmetry": 0.11, "isotope": "2H", "quadrupole_coupling_size_MHz": 0.187, "highest_NQR_line_MHz": 0.145}, "H8": {"Vzz_1e21_V_per_m2": 2.87, "asymmetry": 0.09, "isotope": "2H", "quadrupole_coupling_size_MHz": 0.198, "highest_NQR_line_MHz": 0.153}, "H9": {"Vzz_1e21_V_per_m2": 2.72, "asymmetry": 0.09, "isotope": "2H", "quadrupole_coupling_size_MHz": 0.188, "highest_NQR_line_MHz": 0.145}, "H10": {"Vzz_1e21_V_per_m2": 2.73, "asymmetry": 0.1, "isotope": "2H", "quadrupole_coupling_size_MHz": 0.188, "highest_NQR_line_MHz": 0.146}, "H11": {"Vzz_1e21_V_per_m2": 2.82, "asymmetry": 0.1, "isotope": "2H", "quadrupole_coupling_size_MHz": 0.195, "highest_NQR_line_MHz": 0.151}, "H12": {"Vzz_1e21_V_per_m2": 2.88, "asymmetry": 0.09, "isotope": "2H", "quadrupole_coupling_size_MHz": 0.199, "highest_NQR_line_MHz": 0.154}, "H13": {"Vzz_1e21_V_per_m2": 2.66, "asymmetry": 0.11, "isotope": "2H", "quadrupole_coupling_size_MHz": 0.184, "highest_NQR_line_MHz": 0.143}, "H14": {"Vzz_1e21_V_per_m2": 2.7, "asymmetry": 0.08, "isotope": "2H", "quadrupole_coupling_size_MHz": 0.187, "highest_NQR_line_MHz": 0.143}, "O1": {"Vzz_1e21_V_per_m2": 15.5, "asymmetry": 0.51, "Vzz_axis": "at 35° to its shortest bond (to C)", "isotope": "17O", "quadrupole_coupling_size_MHz": 9.61, "highest_NQR_line_MHz": 2.76}, "O2": {"Vzz_1e21_V_per_m2": 15.6, "asymmetry": 0.41, "Vzz_axis": "at 34° to its shortest bond (to C)", "isotope": "17O", "quadrupole_coupling_size_MHz": 9.66, "highest_NQR_line_MHz": 2.81}, "O3": {"Vzz_1e21_V_per_m2": -14.7, "asymmetry": 0.03, "Vzz_axis": "at 90° to its shortest bond (to C)", "isotope": "17O", "quadrupole_coupling_size_MHz": 9.07, "highest_NQR_line_MHz": 2.72}, "O4": {"Vzz_1e21_V_per_m2": -14.7, "asymmetry": 0.04, "Vzz_axis": "at 89° to its shortest bond (to C)", "isotope": "17O", "quadrupole_coupling_size_MHz": 9.1, "highest_NQR_line_MHz": 2.73}, "O5": {"Vzz_1e21_V_per_m2": 15.6, "asymmetry": 0.34, "Vzz_axis": "at 34° to its shortest bond (to C)", "isotope": "17O", "quadrupole_coupling_size_MHz": 9.63, "highest_NQR_line_MHz": 2.83}, "O6": {"Vzz_1e21_V_per_m2": 15.6, "asymmetry": 0.39, "Vzz_axis": "at 33° to its shortest bond (to C)", "isotope": "17O", "quadrupole_coupling_size_MHz": 9.67, "highest_NQR_line_MHz": 2.82}, "O7": {"Vzz_1e21_V_per_m2": -14.7, "asymmetry": 0.03, "Vzz_axis": "at 89° to its shortest bond (to C)", "isotope": "17O", "quadrupole_coupling_size_MHz": 9.1, "highest_NQR_line_MHz": 2.73}, "O8": {"Vzz_1e21_V_per_m2": -14.2, "asymmetry": 0.01, "Vzz_axis": "at 90° to its shortest bond (to C)", "isotope": "17O", "quadrupole_coupling_size_MHz": 8.82, "highest_NQR_line_MHz": 2.65}}}, "ground_state": {"method": "r²SCAN+rVV10", "program": "dft", "energy_above_hull_meV_per_atom": 240, "magnetic_order": "none"}, "notes_on_the_results": {"notes": ["By Löwdin's projections, O2's p orbital along the axis of Vzz holds 1.27 electrons, and the two across it 1.71 each on average; O5's p orbital along the axis of Vzz holds 1.27 electrons, and the two across it 1.70 each on average; O6's p orbital along the axis of Vzz holds 1.27 electrons, and the two across it 1.70 each on average. These counts move charge from anions to cations, so they compare only between sites with like neighbours, and to about 0.03 electron. In our tests such counts followed large changes of a gradient, but not always those of about 10%.", "Where the asymmetry is near 1, Vzz's sign and axis say little.", "The remaining notes are on the crystal's structure and ground state.", "Its volume ends 7% smaller than in the measured structure from which it began. The calculation leaves out thermal and zero-point expansion.", "In our tests on crystals of molecules, so narrow a gap in r²SCAN+rVV10 was typically 25 to 40% narrower than HSE06's, which may itself be too narrow."]}, "run_times": {"this_property": ["r²SCAN+rVV10 single point with electric field gradients (78 atoms, 63 k-points): 21 s on 16 vCPUs (AMD EPYC).", "r²SCAN+rVV10 single point (78 atoms, 63 k-points): 70 s on 16 vCPUs (Intel Xeon).", "Together these used 24 vCPU-minutes."]}}